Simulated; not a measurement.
{"formula": "BaU2Te5", "space_group": "I4/mcm", "property": "Bader charges", "method": {"name": "r²SCAN+rVV10, with Bader's analysis of the density", "program": "our DFT code", "known_error": "In our tests on over 100 crystals, our DFT code's and VASP's mean charges of an element differed by 0.01 e in the median, and by about 0.3 e at most, in perchlorates, where our DFT code's match a calculation with all the electrons."}, "notes": ["A Bader charge is not an oxidation state: in a salt it's usually smaller, and in an alloy it also counts how the atoms share the space.", "Our own script averages the atoms' charges, and gives any maximum of the density on a bond between two like atoms of a non-metal or metalloid to those atoms.", "The values leave out spin–orbit coupling.", "The remaining notes are on the crystal's structure and ground state.", "A partly filled 5f shell has several states in r²SCAN, and a calculation can end in one that is up to 0.1 eV per atom above the lowest, with another gap and another ranking of the magnetic orders.", "The ground state's moments on uranium are the spins alone, without the orbital moments that spin–orbit coupling brings. The real moments on uranium, and their order, may be quite different, or they may vanish.", "The ground state's two gaps alone don't show whether spin–orbit coupling has inverted the bands.", "r²SCAN+rVV10 can choose the wrong magnetic order, or give one to a crystal that really has none."], "caution": "The crystal's structure or ground state is in some doubt; see the notes after the results.", "structure": {"cell": {"a": 8.405, "c": 14.757}, "sites": [["Ba", "4a", 0, 0, 0.25], ["U", "8h", 0.1547, 0.6547, 0], ["Te", "4c", 0, 0, 0], ["Te", "16l", 0.1482, 0.6482, 0.3641]], "relaxed_in": "r²SCAN+rVV10", "starting_structure": "a calculated one from the Materials Project"}, "values": {"mean_charges_e": {"Ba": 1.42, "U": 1.7, "Te": -0.96}, "mean_basin_volumes_Å3": {"Ba": 27.7, "U": 21.9, "Te": 37.8}}, "ground_state": {"method": "r²SCAN+rVV10", "program": "our DFT code", "energy_above_hull_meV_per_atom": 19, "magnetic_order": "antiferromagnetic", "kind_of_order_is_decided_in_this_method": false}, "notes_on_the_results": {"notes": ["The remaining notes are on the crystal's structure and ground state.", "In r²SCAN+rVV10, a gap as narrow as this crystal's is often half the real one, or less."]}, "run_times": {"this_property": ["Our DFT code, r²SCAN+rVV10 single point with Bader charges (16 atoms, 6×6×6 k-mesh, spin-polarised): 3.3 min on 16 vCPUs (AMD EPYC)."]}}